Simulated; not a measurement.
{"formula": "Au5Sb", "space_group": "P-62m", "property": "optical response and colour of a metal", "method": {"name": "r²SCAN", "program": "dft", "known_error": "In our tests on 21 metals, its reflectance near 633 nm missed the measured one by 4 percentage points in the median, but by 19 to 28 in copper, TiN and AuAl₂, and in an earlier test by 38 in VN."}, "notes": ["The spectrum is that of independent particles, without local fields or spin–orbit coupling. The free electrons' damping isn't calculated, but taken as 0.1 eV. The transitions between bands are smeared by 0.1 eV, and their lifetimes, which would smooth peaks and dips, are left out.", "A reflectance is a flat surface's at normal incidence, and the colour is that of its mirror reflection in daylight. They and ε are means over polarisations. The film is free-standing and has that mean ε, and the sunlight is AM1.5G. The sphere is far smaller than the wavelength, and a value for a range is a mean over photon energy.", "r²SCAN puts the filled d bands of Au too high, so any transitions from them begin too low, in a true metal by some tenths of an eV.", "The lowest plasmon is taken as the first energy at which ε₁ rises through zero with an ε₂ under 2, or under 5 if that zero is sharp."], "structure": {"cell": {"a": 5.267, "c": 4.686}, "sites": [["Au", "2c", "1/3", "2/3", 0], ["Au", "3g", 0.3455, 0, 0.5], ["Sb", "1a", 0, 0, 0]], "relaxed_in": "r²SCAN", "starting_structure": "a calculated one from the Alexandria database"}, "values": {"unscreened_plasma_energy_of_free_electrons_eV": 5.93, "least_unscreened_plasma_energy_over_polarisations_eV": 5.48, "polarisation_of_plasmon_and_onset": "along c", "lowest_plasmon_eV": null, "interband_onset_eV": null, "reflectance_percent": {"450 nm": 59, "550 nm": 69, "633 nm": 73, "650 nm": 74}, "permittivity_at_633_nm": {"ε1": -19, "ε2": 23}, "interband_ε2": {"0.5 eV": 47, "0.75 eV": 37, "1 eV": 67, "1.25 eV": 43, "1.5 eV": 37, "2 eV": 21, "3 eV": 12, "5 eV": 5.3}, "plasmonic_quality_−ε1/ε2_at_633_nm": 0.81, "colour_CIELAB": {"L*": 87, "a*": 1, "b*": 8, "C*": 8}, "sunlight_absorbed_by_an_opaque_piece_percent": 30, "daylight_through_a_10_nm_film_percent": 22, "width_of_hyperbolic_range_eV": 0.0, "absorption_of_a_small_sphere_in_water_um2_per_um3": {"400 to 700 nm": 16, "700 to 1350 nm": 3.0}, "mean_interband_ε2_from_800_to_2500_nm": 46}, "ground_state": {"method": "r²SCAN", "program": "dft", "energy_above_hull_meV_per_atom": 83, "magnetic_order": "none"}, "notes_on_the_results": {"notes": ["The free electrons' plasma energy is 5.93 eV (5.5 across c and 6.7 along c). The plasmon is given for light polarised along c, where the crystal conducts best. That polarisation's ε₁ first rises through zero at 5.50 eV, but with an ε₂ of 5.0 that is too damped to count as a plasmon. With such a loss a zero counts only if its width is under a fifth of its energy, and this one's width is 4.27 eV. That polarisation has no plasmon up to 22 eV.", "Up to 8 eV, the mean ε₂ of the transitions between bands has a local peak of 67 at 1.0 eV. For light polarised along c, the ε₂ of the transitions between bands is already over 1 at 0.3 eV, the lowest energy that is looked at, so no onset is given.", "The absorption of a small sphere of it in water has no strong, clear peak between 0.5 and 5 eV, but rises to 88 μm² per μm³ by 5 eV. The sphere's plasmon needs ε₁ near −3.5 and a small ε₂.", "From 5.50 eV to 5.88 eV, ε₁ is negative for one polarisation and positive for another, and that is the widest of several such stretches. But to count as hyperbolic it has to be larger in size than ε₂ in both, and no such range is 0.05 eV wide. Within that stretch it comes nearest at 5.65 eV, where ε is −0.37 + 5.7i across c and 0.33 + 5.3i along c."]}, "run_times": {"this_property": ["r²SCAN single point with independent-particle optics (6 atoms, 576 k-points, 90 bands, k·p interpolation between the k-points): 65 s on 4 vCPUs (Intel Xeon)."]}}